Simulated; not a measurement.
{"material": "amorphous Si₅₁Ge₂₅Sr₂₄ oxide", "family": "silicate glasses and oxynitrides", "design": {"base": "Si", "second": "Sr", "second_percent": 24, "third": "Ge", "third_percent": 25, "fourth": null, "fourth_percent": 0, "nitrogen": 0}, "nominal_atomic_percent": {"Ge": 9.06, "O": 63.77, "Si": 18.48, "Sr": 8.7}, "method": "The learned potential PET-MAD-S 1.6 cooled 6 melts of about 99 atoms (starting temperature 3700 to 4200 K) at 82 to 92 K/ps, with its pressure corrected to DFT's, to 45% of their starting temperature, and then to 300 K in a few ps. r²SCAN+rVV10 then relaxed each glass's atoms and volume at 0 K. Springs kept the hot anions from pairing. So fast a quench leaves more disorder than a real glass has, and the composition may really crystallise or unmix. VASP then calculated the cells in r²SCAN+rVV10 at one k-point, without spin. A cell counts as relaxed if no force is over 0.15 eV/Å. A learned potential proposes how the ions follow a strain or a field, and directions in which it slides are pinned. That can leave one cell's modulus a fifth too high. The moduli are Voigt's averages, an upper bound. Neighbours are counted within 1.32 times the cation's usual distance to its three nearest anions, and their means are over the cations. The mean bond length averages each kind of bond's median. The formation energy is from the elements' crystals and molecules, whose runs had their own cutoff and k-meshes, with no correction. The electrons' responses are plain r²SCAN's. The spectrum is of independent electrons on a finer mesh, with the empty bands raised by HSE06's shift. Tauc's line is fitted where α is 30,000 to 200,000 per cm, and no gap is given where it ends well below the cells' lowest transitions. The index is at 633 nm, from ε∞ in a finite field, with that spectrum's dispersion.", "check_against_measurements": {"summary": "Against measurements on dense films and bulk glasses of oxides and oxynitrides, this method's mean error, and its root-mean-square error in a change, were: density 1% low and 5% (45 cases); Young's modulus 18% low and 21% (29 cases); index 1% high and 3% (34 cases); dielectric constant κ 3% low and 37% (76 cases); Tauc gap 13% low and 23% (31 cases, and 1 with no value). Over amorphous materials of all sorts, they were 1% high and 2% for 50 bond lengths, and 1% high and 13% for 53 coordination numbers. No formation energy or thermal conductivity was compared.", "properties": {"density": {"bar": "met", "least_change_taken_as_resolved": "12%"}, "Young's modulus": {"bar": "missed, with an error in a change of 21% (23% among films), against a bar of 11% and 64% for predicting no change", "least_change_taken_as_resolved": "26%"}, "refractive index": {"bar": "missed, with an error in a change of 4.1% among films, against a bar of 3.5% and 19% for predicting no change", "least_change_taken_as_resolved": "7%"}, "dielectric constant κ": {"bar": "missed, with an error in a change of 37% (45% among films), against a bar of 15% and 90% for predicting no change", "least_change_taken_as_resolved": "45%"}, "Tauc gap": {"bar": "missed, with an error in a change of 23%, against a bar of 9% and 39% for predicting no change", "least_change_taken_as_resolved": "26%"}, "mean bond length": {"bar": "missed, with an error in a change of 2.7% among films, against a bar of 2% and 22% for predicting no change", "least_change_taken_as_resolved": "4%"}, "mean coordination number": {"bar": "missed, with an error in a change of 13% (15% among films), against a bar of 10% and 69% for predicting no change", "least_change_taken_as_resolved": "17%"}}}, "density_g_per_cm3": {"mean": 3.324, "standard_error": 0.056, "cells": 6}, "youngs_modulus_gpa": {"mean": 63.841, "standard_error": 3.153, "cells": 6}, "refractive_index": {"mean": 1.593, "standard_error": 0.011, "cells": 4}, "static_dielectric_constant": {"mean": 6.576, "standard_error": 0.253, "cells": 4}, "tauc_gap_ev": {"mean": 5.41, "standard_error": 0.092, "cells": 4}, "mean_coordination": {"mean": 4.773, "standard_error": 0.044, "cells": 6}, "mean_bond_length_angstrom": {"mean": 1.994, "standard_error": 0.012, "cells": 6}, "formation_energy_ev_per_atom": {"mean": -2.74, "standard_error": 0.006, "cells": 6}, "reuss_lower_bound_on_youngs_modulus_gpa": 54.291, "neighbours": {"Ge": {"O": {"number": 4.296, "median_distance_angstrom": 1.776}}, "O": {"Ge": {"number": 0.611, "median_distance_angstrom": 1.776}, "Si": {"number": 1.168, "median_distance_angstrom": 1.629}, "Sr": {"number": 0.934, "median_distance_angstrom": 2.593}}, "Si": {"O": {"number": 4.036, "median_distance_angstrom": 1.629}}, "Sr": {"O": {"number": 6.827, "median_distance_angstrom": 2.593}}}, "spectrum": {"note": "Near and below the gap it includes the defect states that so fast a quench leaves.", "photon_energy_ev": [4.4, 4.9, 5.4, 5.9, 6.4, 6.9, 7.4, 7.9, 8.4], "epsilon_2": [0.0, 0.002, 0.032, 0.1, 0.185, 0.354, 0.644, 0.791, 0.965]}, "notes_on_the_results": {"remarks": ["HSE06's highest filled and lowest empty levels at Γ, which may be a defect's, lie 4.73, 4.79, 5.10, 5.04 eV apart in the cells. It puts the six levels on each side of the gap 1.26 eV further apart, on average, than r²SCAN does.", "Tauc's line is fitted to the cells' mean r²SCAN spectrum of independent electrons, raised by that much, where α is 30,000 to 200,000 cm⁻¹. α first reaches 10,000 cm⁻¹ at 5.70 eV and 100,000 cm⁻¹ at 7.20 eV.", "The cells' own indices are 1.585, 1.568, 1.620, 1.599, and those cells' mean density is 3.279 g/cm³."]}, "run_times": ["melt and quench on the learned potential PET-MAD-S 1.6 (with VASP's single points, to correct its pressure), 6 runs (97 to 102 atoms): 9,012 to 10,513 s each on 4 vCPUs (AMD EPYC).", "r²SCAN+rVV10 relaxation in VASP, 6 runs (97 to 102 atoms): 497 to 3,884 s each on 16 vCPUs (AMD EPYC, Intel Xeon).", "r²SCAN response to a field in VASP, 4 runs (97 to 102 atoms): 1,805 to 3,450 s each on 16 vCPUs (AMD EPYC).", "r²SCAN+rVV10 force constants in VASP, 4 runs (97 to 102 atoms): 1,348 to 2,225 s each on 16 vCPUs (AMD EPYC, Intel Xeon).", "r²SCAN+rVV10 elastic constants in VASP, 6 runs (97 to 102 atoms): 1,607 to 2,776 s each on 16 vCPUs (AMD EPYC, Intel Xeon).", "HSE06 levels in VASP, 4 runs (97 to 102 atoms): 218 to 269 s each on 16 vCPUs (AMD EPYC, Intel Xeon).", "r²SCAN optical spectrum in VASP, 4 runs (97 to 102 atoms): 637 to 1,315 s each on 16 vCPUs (AMD EPYC)."]}